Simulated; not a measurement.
{"property": "migration barrier, by several methods", "host": "ZnTe", "host_structure": "zinc-blende", "defect": "interstitial S", "charge": -2, "unpaired_electrons": 0, "definition": "The highest point of the lowest path that was found on which the guest can travel without end in at least one direction, counted from the defect's lowest form (a form is a relaxed local minimum), at a fixed charge and spin. As for diffusion in equilibrium, the path needn't pass through that form, though a guest that starts there has to get out of it first. The guest may take a host atom's site while that atom stays beside it (within 3.3 Å for the lowest form, unless the path has a lower one, and about 4.7 Å on the way, or 0.3 Å more in the larger cell). It leaves out the energy to form the defect, and any trapping at others. That path is r²SCAN's, for travel in all three dimensions. A rough first look in r²SCAN tried the charges +2, 0 and −2. This one was taken as the lowest of those over part of the gap. It needn't be the stable one at a given Fermi level.", "in_every_method": "The structures are r²SCAN's, in fixed supercells on the host's r²SCAN lattice, and the other methods' values are at those. A method shares the doubts of those that it builds on. There is no zero-point, thermal or spin–orbit term, and the two functionals have no added dispersion term. The values are for supercells with no spin polarisation, and a state with opposite moments on two parts of the defect can be lower. A charged cell has a uniform background, and no correction, which would nearly cancel in a barrier.", "check_against_measurements": "Only the two functionals were set against measurements of anything like this defect. The search can miss a lower form or path, which no later method would mend, and a measured barrier can include trapping or be along a harder direction.", "methods": [{"method": "r²SCAN", "program": "dft", "how": "Plane-wave PAW DFT, on the host's r²SCAN lattice, with the supercell fixed and all atoms free. Forms were relaxed from many starts and joined by climbing-image elastic bands, in r²SCAN at 420 eV, in 64 sites with 2×2×2 k-points. The search then went on from its low forms and hops in 128 sites with one mean-value k-point. In all it took 135 relaxations and 105 bands in r²SCAN. r²SCAN's barrier is from single points on the deciding structures, at 520 eV with 2×2×2 k-points. Those runs were made earlier, and aren't among the times below.", "known_error": "It missed 10 loosely measured barriers of interstitials, most in nitrides, by 0.43 eV on average (at worst 1.15 too low).", "barrier_eV": 1.05}, {"method": "HSE06", "program": "dft", "how": "r²SCAN's value, plus the change from r²SCAN to HSE06 in self-consistent single points, in 64 sites at 520 eV with 2×2×2 k-points.", "known_error": "With its own structures it did about as well as r²SCAN on those.", "barrier_eV": 0.99}, {"method": "RPA+ on r²SCAN's orbitals", "program": "dft", "how": "r²SCAN's value, plus the change from r²SCAN to exact exchange with random-phase correlation and a local short-range correction, evaluated once on r²SCAN's orbitals. That is for the whole cell of 64 sites at 500 eV, without the cores' correlation, at the one k-point (½, ½, 0).", "known_error": "It wasn't checked on this sort of defect, and was no nearer than r²SCAN to other guests' measured barriers. Another k-point moved its change by up to 0.24 eV in a test with a small gap, and by 0.03 or less in four others.", "barrier_eV": 0.94, "each_run_with_its_scf": ["39.0 minutes on 32 vCPUs, with 30 GiB", "34.7 minutes on 32 vCPUs, with 30 GiB"]}, {"method": "RPA+ on HSE06's orbitals", "program": "dft", "how": "HSE06's value, plus the change from HSE06 to exact exchange with random-phase correlation and a local short-range correction, evaluated once on HSE06's orbitals. That is for the whole cell of 64 sites at 500 eV, without the cores' correlation, at the one k-point (½, ½, 0).", "known_error": "It wasn't checked on this sort of defect, and was no nearer than r²SCAN to other guests' measured barriers. Other k-points moved its change by up to 0.05 eV in five hops in Si and Ge.", "barrier_eV": 0.95, "each_run_with_its_scf": ["52.9 minutes on 32 vCPUs, with 38 GiB", "53.2 minutes on 32 vCPUs, with 38 GiB"]}, {"method": "CCSD(T) embedded in RPA+", "program": "dft", "how": "The value in RPA+ on HSE06's orbitals, plus the change when coupled cluster with singles, doubles and perturbative triples replaces it for 86 electrons on and around 1 S, 1 Te and 6 Zn, in the same cell and at the same k-point. It keeps about 8 to 11 virtual natural orbitals for each occupied one, with an MP2 correction for more. The rest of the crystal stays in RPA+.", "known_error": "It wasn't checked on this sort of defect, and was no nearer than r²SCAN to other guests' measured barriers. A larger region or more virtual orbitals moved it by up to 0.03 eV in five simple closed-shell hops.", "barrier_eV": 0.93, "each_run_with_its_scf_and_rpa": ["233.8 minutes on 60 vCPUs, with 86 GiB", "156.5 minutes on 60 vCPUs, with 85 GiB"]}], "warnings_in_those_runs": {"correlation_precision": "With these settings, the correlated method runs partly below double precision."}, "structures": {"about": "r²SCAN's places in the smaller cell, in Å, of the atoms near the change, at the minimum and then at the saddle, where like atoms are paired by nearness. The saddle needn't lie beside the minimum, so the arrows needn't show a single hop, and an atom's periodic image may be nearer to the guest than the place that is shown. A star marks CCSD(T)'s region.", "unit_cell_ang": [[6.114, 0.0, 0.0], [0.0, 6.114, 0.0], [0.0, 0.0, 6.114]], "supercell_ang": [[0.0, 0.0, 12.228], [12.228, 0.0, 0.0], [0.0, 12.228, 0.0]], "atoms": ["S* 0.00 0.00 0.00 → 1.54 -1.06 -1.06", "Te* 3.32 0.01 0.00 → 3.63 0.54 0.52", "Zn* 1.35 -1.36 1.35 → 1.71 -1.26 1.24", "Zn* 1.35 1.36 -1.36 → 1.69 1.24 -1.29", "Zn* -1.37 -1.35 -1.36 → -1.28 -1.54 -1.55", "Zn* -1.36 1.35 1.36 → -1.53 1.53 1.52", "Zn* 4.67 1.55 1.55 → 5.09 1.95 1.94", "Zn* 4.67 -1.54 -1.55 → 4.07 -1.31 -1.32", "Te -0.01 -3.32 -0.01 → -0.17 -3.31 0.11", "Te -0.01 0.00 -3.32 → -0.17 0.12 -3.31", "Te 3.04 -3.04 -3.05 → 3.00 -3.10 -3.11"]}, "run_times": ["r²SCAN single point, in the DFT code, 2 runs (65 atoms): 36 to 42 s each on 16 vCPUs (AMD EPYC).", "HSE06 single point, in the DFT code, 2 runs (65 atoms): 231 to 245 s each on 16 vCPUs (AMD EPYC).", "RPA+ single point on r²SCAN's orbitals, in the DFT code, 2 runs (65 atoms): 2,085 to 2,340 s each on 32 vCPUs (AMD EPYC).", "RPA+ single point on HSE06's orbitals, in the DFT code, 2 runs (65 atoms): 3,173 to 3,196 s each on 32 vCPUs (AMD EPYC).", "CCSD(T) within RPA+ single point on HSE06's orbitals, in the DFT code, 2 runs (65 atoms): 9,391 to 14,031 s each on 60 vCPUs (Intel Xeon)."]}